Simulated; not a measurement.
{"formula": "Sr2SnO2S2", "space_group": "C2/m", "property": "infrared spectrum", "method": {"name": "r²SCAN, from the harmonic vibrations at Γ and the Born charges", "program": "dft", "known_error": "In our tests of r²SCAN on 200 measured infrared and Raman lines of 41 crystals, half of the frequencies were within 1.6% and nine in ten within 7%, soft ones worst, but no intensity was compared with a measurement."}, "notes": ["By symmetry, the optical modes are 6Ag + 3Bg, seen in Raman spectra alone; and 3Au + 6Bu, seen in infrared spectra alone.", "Only a few kinds of bond are examined in naming a mode's motion, so it may also stretch others.", "The lines are at their harmonic, transverse frequencies. Stability away from Γ wasn't calculated. Intensities are areas, averaged over directions and for a mole of the formula as it's written. A relative one has the largest as 100, and is null where symmetry forbids the line. Brackets give the direction of the field that is absorbed. Only the main shares of the kinetic energy are given.", "The values leave out spin–orbit coupling.", "The remaining notes are on the crystal's structure and ground state.", "The gap in r²SCAN is typically 20 to 30% too narrow, by our tests."], "caution": "Some of these results are doubtful; see the notes after them.", "structure": {"cell": {"a": 12.135, "b": 3.831, "c": 7.023, "beta": 121.19}, "sites": [["Sr", "4i", 0.1881, 0, 0.7279], ["Sn", "2a", 0, 0, 0], ["O", "4i", 0.1811, 0, 0.075], ["S", "4i", 0.4455, 0, 0.7004]], "relaxed_in": "r²SCAN", "starting_structure": "a calculated one from the Alexandria database"}, "values": {"infrared_active_lines": 9, "strongest_line_cm-1": 163, "its_intensity_km_per_mol": 949, "total_intensity_km_per_mol": 3979, "highest_polar_longitudinal_frequency_cm-1": 672, "lines": [{"frequency_cm-1": 82, "symmetry": "Au (∥ b)", "relative_intensity": 18, "raman_active": false, "kinetic_energy": "Sn 67%, Sr 29%"}, {"frequency_cm-1": 105, "symmetry": "Bg", "relative_intensity": null, "raman_active": true, "kinetic_energy": "Sr 94%"}, {"frequency_cm-1": 109, "symmetry": "Ag", "relative_intensity": null, "raman_active": true, "kinetic_energy": "Sr 90%"}, {"frequency_cm-1": 138, "symmetry": "Bu (⊥ b)", "relative_intensity": 32, "raman_active": false, "kinetic_energy": "Sr 47%, S 40%"}, {"frequency_cm-1": 149, "symmetry": "Bu (⊥ b)", "relative_intensity": 17, "raman_active": false, "kinetic_energy": "Sr 48%, S 27%, Sn 25%"}, {"frequency_cm-1": 151, "symmetry": "Ag", "relative_intensity": null, "raman_active": true, "kinetic_energy": "S 85%"}, {"frequency_cm-1": 159, "symmetry": "Bg", "relative_intensity": null, "raman_active": true, "kinetic_energy": "S 99%", "motion": "stretches Sn–S"}, {"frequency_cm-1": 163, "symmetry": "Au (∥ b)", "relative_intensity": 100, "raman_active": false, "kinetic_energy": "S 76%, Sr 19%", "motion": "stretches Sn–S"}, {"frequency_cm-1": 169, "symmetry": "Ag", "relative_intensity": null, "raman_active": true, "kinetic_energy": "Sr 99%"}, {"frequency_cm-1": 221, "symmetry": "Bu (⊥ b)", "relative_intensity": 11, "raman_active": false, "kinetic_energy": "Sn 45%, S 40%"}, {"frequency_cm-1": 225, "symmetry": "Bu (⊥ b)", "relative_intensity": 52, "raman_active": false, "kinetic_energy": "S 56%, Sn 39%", "motion": "stretches Sn–S"}, {"frequency_cm-1": 268, "symmetry": "Ag", "relative_intensity": null, "raman_active": true, "kinetic_energy": "S 95%", "motion": "stretches Sn–S"}, {"frequency_cm-1": 333, "symmetry": "Ag", "relative_intensity": null, "raman_active": true, "kinetic_energy": "O 87%", "motion": "turns SnO₂ groups"}, {"frequency_cm-1": 347, "symmetry": "Au (∥ b)", "relative_intensity": 51, "raman_active": false, "kinetic_energy": "O 87%", "motion": "bends SnO₂ groups"}, {"frequency_cm-1": 355, "symmetry": "Bg", "relative_intensity": null, "raman_active": true, "kinetic_energy": "O 95%", "motion": "turns SnO₂ groups"}, {"frequency_cm-1": 362, "symmetry": "Bu (⊥ b)", "relative_intensity": 48, "raman_active": false, "kinetic_energy": "O 90%", "motion": "bends SnO₂ groups"}, {"frequency_cm-1": 594, "symmetry": "Ag", "relative_intensity": null, "raman_active": true, "kinetic_energy": "O 99%", "motion": "stretches Sn–O symmetrically"}, {"frequency_cm-1": 609, "symmetry": "Bu (⊥ b)", "relative_intensity": 91, "raman_active": false, "kinetic_energy": "O 84%, Sn 16%", "motion": "stretches Sn–O antisymmetrically"}]}, "ground_state": {"method": "r²SCAN", "program": "dft", "energy_above_hull_meV_per_atom": 65, "magnetic_order": "none"}, "notes_on_the_results": {"notes": ["The second strongest line, at 609 cm⁻¹, is 91% as strong as the strongest, so a small error could make them change places.", "The Born charges, as means over directions and each element's atoms, are 2.62 for Sr, 4.06 for Sn, −2.37 for O and −2.29 for S. A line's dipole needn't follow from the mean Born charges, since their principal values run from 2.85 to 5.45 for Sn and from −2.89 to −1.49 for S."]}, "run_times": {"this_property": ["r²SCAN DFPT Γ-point phonons, permittivity and Born charges with their ground state (7 atoms, 72 k-points, further k-points of its own for the field's response): 18 s on 16 vCPUs (AMD EPYC)."]}}